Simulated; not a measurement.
{"formula": "BiMg2O2(AsO4)", "space_group": "Cmcm", "property": "lattice thermal conductivity", "of": {"temperature_K": 300}, "method": {"name": "harmonic phonons by finite displacements in r²SCAN", "program": "Our DFT code for the forces and phonopy 4.13 for the interpolation, with our own scripts for the force constants and sums", "known_error": "In our tests of r²SCAN, 11 of 136 crystals with a measured structure had an imaginary mode, and in 7 crystals whose lowest mode was at 20i to 73i cm⁻¹, VASP's lay within 9 cm⁻¹ of it."}, "notes": ["Wavevectors q are in the reciprocal axes of the conventional cell. After ≡ comes the shortest equivalent one.", "The vibrations are calculated without spin–orbit coupling, which can shift them with such heavy atoms.", "The remaining notes are on the crystal's structure and ground state.", "With spin–orbit coupling a gap in r²SCAN is usually too narrow, so it needn't be nearer the real one than the gap without."], "values": {"conductivity_W_per_m_K": null}, "structure": {"cell": {"a": 7.895, "b": 12.276, "c": 5.4}, "sites": [["Bi", "4c", 0, 0.093, 0.25], ["Mg", "8g", 0.1951, 0.4081, 0.25], ["As", "4c", 0, 0.6982, 0.25], ["O", "8e", 0.1696, 0, 0], ["O", "8f", 0, 0.3825, 0.0051], ["O", "8g", 0.1759, 0.7729, 0.25]], "relaxed_in": "r²SCAN", "starting_structure": "a calculated one from the Materials Project"}, "ground_state": {"method": "r²SCAN", "program": "our DFT code", "energy_above_hull_meV_per_atom": 12, "magnetic_order": "none"}, "notes_on_the_results": {"notes": ["No conductivity was calculated, since the Boltzmann equation needs every phonon to be real.", "There are imaginary modes at 4 of the 6 wavevectors that were calculated. The lowest calculated mode is 59i cm⁻¹ at the zone-boundary point q = (1, 0, 0) ≡ (0, 1, 0). It has 61% of its kinetic energy on O, 19% on As and 17% on Bi. O moves furthest. So the crystal would distort at 0 K, unless zero-point motion prevents it. Heat can make such a structure stable, which harmonic phonons can't show.", "The remaining notes are on the crystal's structure and ground state.", "Without spin–orbit coupling, a wide gap in r²SCAN of an oxide of Bi is typically within about 10% of the measured edge of absorption."]}, "run_times": {"this_property": ["Our DFT code, r²SCAN single point (20 atoms, 64 k-points): 25 s on 4 vCPUs (AMD EPYC).", "Our DFT code, r²SCAN single point, 81 runs: from 8 s (20 atoms, 64 k-points) to 34 s (40 atoms, 32 k-points) on 16 vCPUs (AMD EPYC), summing to 28 min.", "Our DFT code, r²SCAN DFPT permittivity and Born charges with their ground state (20 atoms, 48 k-points, further k-points of its own for the field's response): 12 s on 16 vCPUs (AMD EPYC).", "phonopy, phonon spectrum and thermal properties from given force constants (20 atoms): 5 s on 4 vCPUs (AMD EPYC).", "phonopy, phonon density of states from given force constants (20 atoms): 3 s on 4 vCPUs (AMD EPYC).", "Together these used 7.6 vCPU-hours."]}}